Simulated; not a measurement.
{"property": "hyperfine couplings of a paramagnetic defect, as ESR and ENDOR would see them", "host": "crystalline InGaZnO₄, with Ga and Zn ordered in rows", "formula": "InGaZnO4", "defect": "Mg on a site of Zn next to Zn on a site of Ga", "symbol": "Mg_Zn–Zn_Ga", "charge": 0, "spin_S": "1/2", "method": "Every coupling is calculated by DFT, and not measured, in the plane-wave PAW program VASP 6.6.1 (a patched build), with the tensors as in Szász, Hornos, Marsman and Gali (Phys. Rev. B 88, 075202). Each is under its method's name: the screened hybrid HSE06; DD-PBE0, an unscreened hybrid with a share of 1/ε∞ = 0.247 of exact exchange (with ε∞ from r²SCAN in our DFT code); the meta-GGA r²SCAN; or the GGA PBEsol. With less exact exchange a trapped carrier tends to spread further. The cell has 168 sites, on r²SCAN's lattice from our DFT code, with the Γ point alone, a cutoff of 405 eV and the PAW files Ga_d_GW, In_d, Mg_pv, O and Zn_GW. The starting structure and the spin came from an earlier search over sites, shapes and spins, in r²SCAN and HSE06 in our DFT code. HSE06 relaxed it at that spin, aiming at forces under 0.05 eV/Å. Each method was then made self-consistent at that one structure and spin, from HSE06's orbitals. The contact term includes VASP's perturbative term for the core's polarisation at O, which VASP finds with a GGA's potential in every method. It leaves out the frozen core's polarisation at Ga, In, Mg and Zn. The calculation is scalar-relativistic, with no spin–orbit coupling, and so has no g shift and no orbital term. It has no vibrations either. Nuclear spins, moments and abundances are from EasySpin's table, after Stone (IAEA INDC(NDS)-0658 and 0650). For Zn the quadrupole moment is from Stone's later table (INDC(NDS)-0833).", "lab_check": "For nuclei other than transition-metal guests' own, the method passed its check against 73 measured couplings of 45 centres: HSE06's median error in a coupling's size was 7%, with 65 within 30%. DD-PBE0's was 7%, r²SCAN's 10% and PBEsol's 19%. HSE06's median error in 16 measured quadrupole couplings' sizes was 8%, and 58 of 71 centres had the point group of their source's model. Signs weren't checked, and many of the measured values were read from abstracts or from others' tables. Another 8 measured centres have no finished calculation.", "known_error": "In tests in HSE06 on a few centres, the largest coupling of the atom with the most spin changed by up to 7% in a cell twice as large (5 centres, in SiC, AlN, Si₃N₄ and HfO₂), by up to 3% with a higher cutoff and finer grids (9 centres), and by under 1% when relaxed further (10). In the first two of those tests, weaker couplings changed by up to 11% and 6%. All of those were at the Γ point. For five more centres in smaller cells of InGaZnO₄, In₂O₃ and ZnO, three of them at a mean-value point, the higher cutoff and finer grids changed none by over 4%. In narrower gaps the spin reaches further, and the errors are larger: for Se⁺ in Si, in PBEsol, 512 sites on a mesh changed the nearest Si's coupling by about 20%, and a weaker one by over a factor of two. Each PAW file was tested on a few small radicals or free ions, against all-electron X2C in PySCF in the same functional, with the coupling's operator by our own code. Each isotope below has VASP's error in a for the worst test with s-like spin, and for the worst with pure p or d spin, whose a comes from polarisation alone, where there was such a test. Those errors are percentages of the all-electron HSE06 value, and a positive one lies on the side away from zero. With p or d spin, much of r²SCAN's and PBEsol's difference from HSE06 in a is this error in the core's treatment, so b and the atoms' spins compare the functionals more fairly. The field gradients weren't tested in that way. Quadrupole couplings of B, Zn, Ga, Ge and In may be somewhat off. Searching 61 defects again, with three times the random moves, found a lower state at 7 of their 183 stable charges (4%).", "definitions": "Couplings are for H = S·A·I, with the state's whole spin S, and include the sign of the isotope's magnetic moment. The isotropic part a is the contact term. The axial part b is half of the dipolar principal value of largest size, so an axial tensor has a + 2b along its axis and a − b across it. At g = 2, 28.0 MHz splits a line by 1 mT. Vzz is the electric field gradient's principal value of largest size, and η is |Vxx − Vyy|/|Vzz|. In the methods other than HSE06, b and Vzz are from the principal values whose axes lie nearest to HSE06's. An atom's spin is the net spin, in electrons, of all the space that is nearer to it than to any other atom, so a vacancy's is shared among its neighbours. The parts by angular momentum are those within its PAW sphere, which misses much of a diffuse orbital and can take in some of a neighbour's. Places are in Å from the defect's middle. They and the axes are in the Cartesian frame of the primitive cell below. A small v is a vacancy.", "structure_in_HSE06": {"in_words": "One Mg lies on a 5-fold site of Zn, with 5 O at 1.96 to 2.10 Å. One Zn lies on a 5-fold site of Ga, with 4 O at 1.94 to 1.99 Å. Those two atoms are 3.29 Å apart.", "atoms_as_element_x_y_z_spin": ["Mg 0.00 -1.00 -1.31 -0.01", "Zn 0.00 1.00 1.31 0.01", "O 0.02 1.01 3.24 0.01", "O 1.74 -1.85 -1.06 0.00", "O 1.63 1.94 0.70 0.07", "O -1.75 -1.92 -1.16 0.00", "O -1.63 2.02 0.83 0.01", "O 0.07 -0.92 0.79 0.03", "O -0.03 -0.91 -3.31 0.03", "O 0.09 1.03 -1.23 0.78"]}, "spin_on_all_atoms_by_element": {"HSE06": {"Ga": -0.01, "In": 0.0, "Mg": -0.01, "O": 1.01, "Zn": 0.01}, "DD-PBE0": {"Ga": -0.01, "In": 0.0, "Mg": -0.01, "O": 1.01, "Zn": 0.01}, "r²SCAN": {"Ga": -0.01, "In": 0.0, "Mg": -0.01, "O": 0.96, "Zn": 0.06}, "PBEsol": {"Ga": -0.01, "In": 0.0, "Mg": 0.0, "O": 0.91, "Zn": 0.1}}, "isotopes": {"⁶⁷Zn": {"I": "5/2", "γ/2π_MHz/T": 2.669, "Q_barn": 0.122, "natural_abundance_percent": 4.1, "tests_on_radicals": {"with s-like spin": {"all_electron_a_in_HSE06_MHz": 577, "VASP's_error_percent": {"HSE06": -2, "r²SCAN": -1, "PBEsol": 0}}, "VASP's_error_in_b_in_HSE06_percent": 3}}, "²⁵Mg": {"I": "5/2", "γ/2π_MHz/T": -2.608, "Q_barn": 0.199, "natural_abundance_percent": 10.0, "tests_on_radicals": {"with s-like spin": {"all_electron_a_in_HSE06_MHz": -177, "VASP's_error_percent": {"HSE06": 0, "r²SCAN": -6, "PBEsol": 0}}, "VASP's_error_in_b_in_HSE06_percent": 1}}, "¹⁷O": {"I": "5/2", "γ/2π_MHz/T": -5.774, "Q_barn": -0.0256, "natural_abundance_percent": 0.038, "tests_on_radicals": {"with s-like spin": {"all_electron_a_in_HSE06_MHz": -275, "VASP's_error_percent": {"HSE06": 3, "r²SCAN": 15, "PBEsol": 6}}, "with pure p spin": {"all_electron_a_in_HSE06_MHz": -58.8, "VASP's_error_percent": {"HSE06": 5, "r²SCAN": 69, "PBEsol": 19}}, "VASP's_error_in_b_in_HSE06_percent": 2}}, "⁶⁹Ga": {"I": "3/2", "γ/2π_MHz/T": 10.248, "Q_barn": 0.171, "natural_abundance_percent": 60.108, "tests_on_radicals": {"with s-like spin": {"all_electron_a_in_HSE06_MHz": 1783, "VASP's_error_percent": {"HSE06": -1, "r²SCAN": -3, "PBEsol": 0}}, "with pure p spin": {"all_electron_a_in_HSE06_MHz": -310, "VASP's_error_percent": {"HSE06": 22, "r²SCAN": 31, "PBEsol": 5}}, "VASP's_error_in_b_in_HSE06_percent": -2}}, "¹¹⁵In": {"I": "9/2", "γ/2π_MHz/T": 9.386, "Q_barn": 0.77, "natural_abundance_percent": 95.71, "tests_on_radicals": {"with s-like spin": {"all_electron_a_in_HSE06_MHz": 3007, "VASP's_error_percent": {"HSE06": -3, "r²SCAN": 0, "PBEsol": 1}}, "with pure p spin": {"all_electron_a_in_HSE06_MHz": -489, "VASP's_error_percent": {"HSE06": -3, "r²SCAN": 2, "PBEsol": -2}}, "VASP's_error_in_b_in_HSE06_percent": 0}}}, "about_the_shells": "No symmetry was imposed on the runs. The approximate point group has those of the crystal's operations that keep the nearby atoms within 0.07 Å (0.2 Å in a flexible network, if its bonds match), and the main spins and their couplings within 15%, in HSE06 or on a mesh if one was run. Spins and tensors are averaged over it, since the supercell and its k-point often have less symmetry than the defect. Where they split like nuclei by more than that, the group found is too low. A shell is the nuclei of one element that lie about as far from the defect's middle and whose principal values match within about 5% of the largest, by symmetry or by chance. Its values are their mean, and its place, neighbours and axis are those of one of them. Only the defect's own atoms, those with the most spin and the most strongly coupled are given, and none that lies nearly as close to the defect's image in the next cell. The values are for one frozen structure, whose spin can be gathered on fewer atoms than ESR finds. A real centre that hops or tunnels between like distortions shows their average, and one on another of the host's sites may differ.", "approximate_point_group": "C1", "shells": [{"nucleus": "⁶⁷Zn", "count": 1, "role": "the defect's own", "place_Å": "0.00 1.00 1.31", "from_the_nearest_atom_with_the_most_spin_Å": 2.54, "neighbours": "4 O at 1.94 to 1.99 Å", "spin_on_each_atom": {"HSE06": 0.007, "DD-PBE0": 0.007, "r²SCAN": 0.024, "PBEsol": 0.029}, "spin_in_its_sphere_in_HSE06": {"s": -0.005, "p": -0.006, "d": 0.019}, "isotropic_a_MHz": {"HSE06": -19.0, "DD-PBE0": -18.8, "r²SCAN": -19.3, "PBEsol": -11.5}, "axial_b_MHz": {"HSE06": 2.05, "DD-PBE0": 2.05, "r²SCAN": 3.86, "PBEsol": 3.92}, "principal_values_in_HSE06_MHz": [-21.2, -20.9, -14.9], "axis_of_b_in_HSE06": "0.11 0.03 0.99", "quadrupole_coupling_eQVzz/h_MHz": {"HSE06": 4.89, "DD-PBE0": 4.9, "r²SCAN": 5.66, "PBEsol": 5.6}, "η_in_HSE06": 0.19}, {"nucleus": "²⁵Mg", "count": 1, "role": "the defect's own", "place_Å": "0.00 -1.00 -1.31", "from_the_nearest_atom_with_the_most_spin_Å": 2.04, "neighbours": "5 O at 1.96 to 2.10 Å", "spin_on_each_atom": {"HSE06": -0.006, "DD-PBE0": -0.006, "r²SCAN": -0.005, "PBEsol": -0.003}, "spin_in_its_sphere_in_HSE06": {"s": -0.001, "p": -0.002, "d": -0.001}, "isotropic_a_MHz": {"HSE06": 2.79, "DD-PBE0": 2.76, "r²SCAN": 2.13, "PBEsol": 1.67}, "axial_b_MHz": {"HSE06": -0.25, "DD-PBE0": -0.26, "r²SCAN": -0.15, "PBEsol": -0.14}, "principal_values_in_HSE06_MHz": [3.05, 3.03, 2.28], "axis_of_b_in_HSE06": "0.06 1.00 0.04", "quadrupole_coupling_eQVzz/h_MHz": {"HSE06": 8.91, "DD-PBE0": 8.88, "r²SCAN": 7.43, "PBEsol": 6.48}, "η_in_HSE06": 0.37}, {"nucleus": "¹⁷O", "count": 1, "role": "the one with the most spin in HSE06", "place_Å": "0.09 1.03 -1.23", "neighbours": "1 Ga at 1.94 Å, 1 Mg at 2.04 Å and 1 Zn at 2.08 Å", "spin_on_each_atom": {"HSE06": 0.782, "DD-PBE0": 0.785, "r²SCAN": 0.567, "PBEsol": 0.407}, "spin_in_its_sphere_in_HSE06": {"s": 0.012, "p": 0.641}, "isotropic_a_MHz": {"HSE06": -51.2, "DD-PBE0": -50.2, "r²SCAN": -66.3, "PBEsol": -17.9}, "core's_part_of_a_in_HSE06_MHz": 102, "axial_b_MHz": {"HSE06": -120, "DD-PBE0": -120, "r²SCAN": -87.9, "PBEsol": -61.0}, "principal_values_in_HSE06_MHz": [-290, 69.3, 67.6], "axis_of_b_in_HSE06": "0.08 0.01 1.00", "quadrupole_coupling_eQVzz/h_MHz": {"HSE06": -12.7, "DD-PBE0": -12.8, "r²SCAN": -8.19, "PBEsol": -4.84}, "η_in_HSE06": 0.28}, {"nucleus": "⁶⁹Ga", "count": 1, "place_Å": "1.76 2.02 -1.29", "from_the_nearest_atom_with_the_most_spin_Å": 1.94, "neighbours": "5 O at 1.88 to 2.00 Å", "spin_on_each_atom": {"HSE06": -0.011, "DD-PBE0": -0.011, "r²SCAN": -0.009, "PBEsol": -0.006}, "spin_in_its_sphere_in_HSE06": {"s": -0.004, "p": -0.009, "d": -0.001}, "isotropic_a_MHz": {"HSE06": -66.9, "DD-PBE0": -66.3, "r²SCAN": -55.4, "PBEsol": -46.0}, "axial_b_MHz": {"HSE06": 1.12, "DD-PBE0": 1.12, "r²SCAN": 0.78, "PBEsol": 0.28}, "principal_values_in_HSE06_MHz": [-69.0, -67.1, -64.7], "quadrupole_coupling_eQVzz/h_MHz": {"HSE06": 23.9, "DD-PBE0": 24.0, "r²SCAN": 18.8, "PBEsol": 16.3}, "η_in_HSE06": 0.01}, {"nucleus": "¹⁷O", "count": 1, "place_Å": "1.63 1.94 0.70", "from_the_nearest_atom_with_the_most_spin_Å": 2.63, "neighbours": "3 Zn at 1.98 to 1.99 Å and 1 Ga at 2.00 Å", "spin_on_each_atom": {"HSE06": 0.074, "DD-PBE0": 0.074, "r²SCAN": 0.086, "PBEsol": 0.073}, "spin_in_its_sphere_in_HSE06": {"s": 0.002, "p": 0.068}, "isotropic_a_MHz": {"HSE06": -8.96, "DD-PBE0": -8.91, "r²SCAN": -10.0, "PBEsol": -2.42}, "core's_part_of_a_in_HSE06_MHz": 11.2, "axial_b_MHz": {"HSE06": -13.2, "DD-PBE0": -13.1, "r²SCAN": -14.8, "PBEsol": -12.1}, "principal_values_in_HSE06_MHz": [-35.4, 4.26, 4.23], "axis_of_b_in_HSE06": "0.74 0.44 0.51", "quadrupole_coupling_eQVzz/h_MHz": {"HSE06": -1.87, "DD-PBE0": -1.86, "r²SCAN": -2.01, "PBEsol": -1.7}, "η_in_HSE06": 0.5}, {"nucleus": "¹⁷O", "count": 1, "place_Å": "0.07 -0.92 0.79", "from_the_nearest_atom_with_the_most_spin_Å": 2.81, "neighbours": "1 Ga at 1.89 Å, 2 Zn at 1.99 Å and 1 Mg at 2.10 Å", "spin_on_each_atom": {"HSE06": 0.028, "DD-PBE0": 0.028, "r²SCAN": 0.03, "PBEsol": 0.027}, "spin_in_its_sphere_in_HSE06": {"s": 0.001, "p": 0.026}, "isotropic_a_MHz": {"HSE06": -4.17, "DD-PBE0": -4.13, "r²SCAN": -4.1, "PBEsol": -1.64}, "core's_part_of_a_in_HSE06_MHz": 4.32, "axial_b_MHz": {"HSE06": -5.37, "DD-PBE0": -5.34, "r²SCAN": -5.5, "PBEsol": -4.6}, "principal_values_in_HSE06_MHz": [-14.9, 1.22, 1.18], "axis_of_b_in_HSE06": "0.04 0.87 -0.50", "quadrupole_coupling_eQVzz/h_MHz": {"HSE06": 4.11, "DD-PBE0": 4.12, "r²SCAN": 4.2, "PBEsol": 4.2}, "η_in_HSE06": 0.58}, {"nucleus": "¹⁷O", "count": 1, "place_Å": "-0.03 -0.91 -3.31", "from_the_nearest_atom_with_the_most_spin_Å": 2.85, "neighbours": "1 Mg at 2.00 Å and 3 In at 2.17 to 2.18 Å", "spin_on_each_atom": {"HSE06": 0.027, "DD-PBE0": 0.027, "r²SCAN": 0.028, "PBEsol": 0.022}, "spin_in_its_sphere_in_HSE06": {"s": 0.001, "p": 0.025}, "isotropic_a_MHz": {"HSE06": -2.85, "DD-PBE0": -2.86, "r²SCAN": -3.22, "PBEsol": -0.63}, "core's_part_of_a_in_HSE06_MHz": 4.15, "axial_b_MHz": {"HSE06": -5.12, "DD-PBE0": -5.08, "r²SCAN": -5.03, "PBEsol": -3.74}, "principal_values_in_HSE06_MHz": [-13.1, 2.36, 2.19], "axis_of_b_in_HSE06": "0.02 0.76 0.65", "quadrupole_coupling_eQVzz/h_MHz": {"HSE06": 1.83, "DD-PBE0": 1.84, "r²SCAN": 1.9, "PBEsol": 1.88}, "η_in_HSE06": 0.41}, {"nucleus": "¹¹⁵In", "count": 1, "place_Å": "-1.67 -1.87 -4.35", "from_the_nearest_atom_with_the_most_spin_Å": 4.61, "neighbours": "6 O at 2.16 to 2.21 Å", "spin_on_each_atom": {"HSE06": 0.0, "DD-PBE0": 0.0, "r²SCAN": 0.0, "PBEsol": 0.0}, "isotropic_a_MHz": {"HSE06": -12.4, "DD-PBE0": -11.9, "r²SCAN": -12.6, "PBEsol": -7.25}, "axial_b_MHz": {"HSE06": 0.45, "DD-PBE0": 0.45, "r²SCAN": 0.43, "PBEsol": 0.38}, "principal_values_in_HSE06_MHz": [-12.9, -12.8, -11.5], "axis_of_b_in_HSE06": "0.64 0.58 0.49", "quadrupole_coupling_eQVzz/h_MHz": {"HSE06": 144, "DD-PBE0": 144, "r²SCAN": 138, "PBEsol": 141}, "η_in_HSE06": 0.68}], "agreement_between_methods": {"about": "Each is against HSE06. The overlap is 1 − Σ|s − s′|/Σ(|s| + |s′|) over all atoms, and is 1 where their spins are the same. The counts and the mean are over the shells above that have a principal value of 5 MHz or more in HSE06, and the mean is of the changes' sizes, in the principal value whose axis lies nearest to that of HSE06's largest. DD-PBE0 has nearly HSE06's share of exact exchange in this host, so their agreement is little test.", "DD-PBE0": {"overlap_of_the_atoms'_spins": 1.0, "shells_with_the_same_sign_of_a": "7 of 7", "same_strongest_shell": true, "mean_change_in_the_largest_principal_value_percent": 1}, "r²SCAN": {"overlap_of_the_atoms'_spins": 0.79, "shells_with_the_same_sign_of_a": "7 of 7", "same_strongest_shell": true, "mean_change_in_the_largest_principal_value_percent": 9}, "PBEsol": {"overlap_of_the_atoms'_spins": 0.62, "shells_with_the_same_sign_of_a": "7 of 7", "same_strongest_shell": true, "mean_change_in_the_largest_principal_value_percent": 34}}, "host_crystal": {"space_group": "P2/m", "primitive_cell_Å": ["6.6346 0.0248 0.0275", "-1.6479 2.8543 0.0000", "1.6985 0.9806 8.6074"], "supercell_matrix": [[-2, -3, 1], [0, 3, -1], [-1, -3, -1]], "nearest_image_Å": 13.2}, "run_times": ["a rough start in PBEsol or PBEsol+U, an HSE06 relaxation, and the couplings in HSE06 and then in the three other methods, in VASP (168 atoms): 8,108 s on 32 vCPUs (AMD EPYC)."]}